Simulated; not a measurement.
{"formula": "Fe3Ni4Al", "space_group": "I4/mmm", "property": "electric field gradients and quadrupole couplings", "method": {"name": "r²SCAN", "program": "our DFT code", "known_error": "In our tests on 74 crystals, none a known magnet or with a U, 83 quadrupole couplings lay typically 10% from the measured ones, but small ones can be far off, and in four salts with nearly degenerate d orbitals Fe's Mössbauer splittings were mostly 1.6 to 3 times too large."}, "notes": ["The gradients are for atoms at rest. Vzz is the tensor's principal value of largest size. A coupling is the size of eQVzz/h, for the isotope's tabulated quadrupole moment Q (Stone, IAEA, INDC(NDS)-0833, 2021). A site's number counts its element's sites in the structure's order.", "The gradient at Ni is less sure than the known error says. In our repeats of gradients over 0.3 × 10²¹ V/m² that passed our other checks, our DFT code's and VASP's sizes differed by over a quarter at 17 of 48 sites of Ni and 12 of 44 of Ir, against 4% of all others.", "The gradients are those of the magnetic state, whose order, uneven filling of the orbitals or slight distortion can give a site a gradient or an asymmetry that the structure's symmetry forbids. Where it makes a site's atoms differ, the largest is given. An NQR line leaves out the hyperfine field of that order, which would split it.", "The remaining notes are on the crystal's structure and ground state.", "r²SCAN puts the magnetic metals Cr, Fe and Co too low in energy beside many of their compounds, so one that has been made can seem unstable, most of all where that element is among its competing phases.", "r²SCAN can give a metal moments that are too large, or that the real one lacks, and can choose the wrong order."], "caution": "Some of these results are doubtful; see the notes after them.", "structure": {"cell": {"a": 3.636, "c": 13.785}, "sites": [["Fe", "2a", 0, 0, 0], ["Fe", "4e", 0, 0, 0.2519], ["Ni", "8g", 0, 0.5, 0.1233], ["Al", "2b", 0, 0, 0.5]], "relaxed_in": "r²SCAN", "starting_structure": "a calculated one from the Alexandria database"}, "values": {"sites": {"Fe1": {"Vzz_1e21_V_per_m2": -3.13, "asymmetry": 0.0}, "Fe2": {"Vzz_1e21_V_per_m2": 3.56, "asymmetry": 0.0}, "Ni": {"Vzz_1e21_V_per_m2": -1.95, "asymmetry": 0.92, "isotope": "61Ni", "quadrupole_coupling_size_MHz": 7.65, "highest_NQR_line_MHz": 4.33}, "Al": {"Vzz_1e21_V_per_m2": 0.34, "asymmetry": 0.0, "Vzz_axis": "along c", "isotope": "27Al", "quadrupole_coupling_size_MHz": 1.2, "highest_NQR_line_MHz": 0.359}}}, "ground_state": {"method": "r²SCAN", "program": "our DFT code", "energy_above_hull_meV_per_atom": 39, "magnetic_order": "ferromagnetic"}, "notes_on_the_results": {"notes": ["By Löwdin's projections, Al's p orbital along the axis of Vzz holds 0.95 electrons, and the two across it 0.94 each on average. These counts move charge from anions to cations, so they compare only between sites with like neighbours, and to about 0.03 electron. In our tests an imbalance of under 0.2 electron followed the gradient poorly.", "At Fe1, Fe2 and Ni, a coarser mesh of k-points may change the gradient by up to a quarter, or by 0.04 × 10²¹ V/m² where it is small.", "Where the asymmetry is near 1, Vzz's sign and axis say little."]}, "run_times": {"this_property": ["Our DFT code, r²SCAN single point with electric field gradients, 2 runs (8 atoms, spin-polarised): 39 s (1,944 k-points) and 75 s (4,096 k-points) on 16 vCPUs (AMD EPYC).", "Our DFT code, r²SCAN single point (8 atoms, 1,125 k-points, spin-polarised): 86 s on 4 vCPUs (AMD EPYC).", "Together these used 36 vCPU-minutes."]}}